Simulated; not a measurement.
{"subject": "a clean grain boundary", "material": "Mo (bcc)", "boundary": "Σ83 (735)[11-2] symmetric tilt boundary", "method": "Plane-wave PAW DFT in our DFT code, at 0 K, without vibrations or spin–orbit coupling. The cell is a periodic bicrystal of 144 atoms, with two equivalent boundaries about 13 Å apart. r²SCAN relaxed its atoms (to 0.01 eV/Å, from a shaken start in place of the program's test for saddles) and its third vector, with the other two held at r²SCAN's bulk lattice. The boundary's energy is the bicrystal's excess over the perfect crystal, on the same k-points in the plane. The work of separation is the energy to part one boundary into two faces in the same repeat, so it has no plastic work and no larger reconstruction. The faces are as the cut leaves them, and may keep part of the boundary. r²SCAN relaxed the faces on a coarser mesh, and their energy is on the bicrystal's. The values in PBEsol and RPBE are single points on r²SCAN's structures, scaled evenly to each method's own bulk volume. The bicrystal's mesh has 40 k-points, a Gaussian smearing of 0.15 eV is extrapolated to none, and the smooth cutoff's middle is 450 eV in r²SCAN, 450 eV in PBEsol and 450 eV in RPBE. The search for lower electronic states was on for these energies.", "search": "Potentials only proposed the structures. 5,413 trials, many with annealing, varied the grains' slide and the boundary's number of atoms, in one coincidence cell alone. Most ran on the learned potential NEP89, and the learned potential PET-MAD ranked the best. The first two searches, which were independent, ended on the same energy. r²SCAN relaxed 3 candidates, and this is the lowest that ended soundly, or the simplest within 0.003 J/m² plus 0.7% of it. The cut is the weakest that the potential found among 128 flat and wavy ones, with the two weakest compared in r²SCAN.", "lab_check": "This sort missed its lab check, of clean boundaries in metals. The median of three of our higher-energy boundaries stood for a polycrystal. The energies were measured hot, and ours are at 0 K. Works of separation are unchecked.", "our_tests": "These are of samples from all our crystals. Of 62 boundaries searched again, about three times as long and from other seeds, 4 fell by 3 to 5% in energy and no other by over 1%. In 30, grains 1.7 times as thick changed the energy by 1.3% on average (at most 6.5%), and the excess volume by 0.03 Å (10% of its mean). Relaxing 13 again, with no symmetry and the program's own tolerances and test for saddles, left 12 within 0.5%, while one grain of the other transformed. On six, VASP's r²SCAN was within 3% of our DFT code's in the work of separation, and in the energy within 4%, or 0.003 J/m² for a twin of 0.02.", "doubts": ["Some of these results are doubtful; see the notes after them."], "geometry": {"relation": "The upper grain is the lower one turned by 180° about the boundary's normal.", "disorientation_deg": 42.7, "lower_grain's_directions": {"x": "[11-2]", "y": "[-11 19 4]"}, "r²SCAN_lattice_constants_A": [3.151, 3.151, 3.151], "in_series": ["symmetric tilt about [11-2], at 143.8° (the tilt angle, which is 0° on (1-10))"]}, "boundary_energy_J_m2": {"r²SCAN": 2.1, "PBEsol": 2.05, "RPBE": 1.883}, "work_of_separation_J_m2": {"r²SCAN": 4.44, "PBEsol": 4.73, "RPBE": 3.82}, "agreement": "The methods agree on the sign of the boundary's energy, and span 10% of r²SCAN's value. The methods agree on the sign of the work of separation, and span 20% of r²SCAN's value.", "r²SCAN_plain_faces": {"about": "r²SCAN relaxed the perfect crystal's slab, 14 Å thick or more and in its smallest repeat, at the flat cut on this plane that the potential found weakest. Where the grains' planes differ, it's the mean of their two slabs. The work to those faces is the work of that cleaving less the boundary's energy.", "work_of_cleaving_the_perfect_crystal_J_m2": 6.55, "work_of_separation_to_those_faces_J_m2": 4.45}, "r²SCAN_form": {"about": "A bond joins atoms within 3.8 Å. An atom is disturbed if its nearest shells, of twelve or more atoms, lie, as a root mean square, over a tenth of the shortest bond from their places in either grain. A hole's radius is the distance from its middle to the nearest nucleus. Counts are for one boundary.", "excess_volume_A3_per_A2": 0.24, "repeat_in_coincidence_cells": 1, "repeat's_area_A2": 90.4, "the_boundary's_plane_is": "no mirror or glide plane", "disturbed_atoms_per_nm2": 31.0, "net_bonds_missing_per_nm2": 8.8, "bonds_cut_in_separation_per_nm2": 57.5, "shortest_distances_A": {"bicrystal": {"Mo–Mo": 2.4}, "bulk": {"Mo–Mo": 2.73}}, "roomiest_hole's_radius_A": {"bicrystal": 2.18, "bulk": 1.76}}, "r²SCAN_sites": {"about": "The 12 most disturbed of the boundary's unlike sites, and then the bulk's.", "columns": ["element", "height_over_the_boundary_A", "in_each_repeat", "bonds", "shortest_bond_A", "mean_bond_A", "voronoi_volume_A3", "bader_charge_e"], "rows": [["Mo", 0.37, 1, 12, 2.4, 2.85, 15.1, -0.2], ["Mo", -0.82, 1, 11, 2.4, 2.79, 15.2, -0.21], ["Mo", 0.38, 1, 12, 2.48, 2.83, 15.6, -0.09], ["Mo", 0.43, 1, 13, 2.62, 2.89, 16.0, -0.03], ["Mo", 0.5, 1, 14, 2.7, 2.99, 17.1, -0.01], ["Mo", 0.66, 1, 14, 2.65, 3.01, 17.3, -0.02], ["Mo", 0.49, 1, 14, 2.66, 2.93, 16.1, 0.04], ["Mo", 0.79, 1, 15, 2.69, 3.09, 18.0, 0.05], ["Mo", -1.08, 1, 14, 2.63, 3.03, 17.5, 0.0], ["Mo", -0.81, 1, 13, 2.56, 2.88, 15.6, -0.05], ["Mo", 0.89, 1, 14, 2.65, 3.07, 18.7, 0.09], ["Mo", -0.92, 1, 14, 2.69, 3.01, 17.1, -0.02], ["Mo", "bulk", null, 14, 2.73, 2.91, 15.6, 0.0]]}, "r²SCAN_other_forms": [{"repeat_in_coincidence_cells": 1, "boundary_energy_J_m2": 2.106, "excess_volume_A3_per_A2": 0.23}, {"repeat_in_coincidence_cells": 1, "boundary_energy_J_m2": 2.165, "excess_volume_A3_per_A2": 0.24}], "r²SCAN_structure": {"about": "The relaxed bicrystal, in Cartesian Å. One boundary lies at z = 12.69, and the other at about 0.", "cell": [[7.718, 0.0, 0.0], [-1.286, 11.719, 0.0], [0.0, 0.0, 25.373]], "atoms": ["Mo 0.78 10.73 0.37", "Mo 0.79 1.44 0.38", "Mo 7.22 3.84 0.43", "Mo 5.86 6.19 0.49", "Mo 4.58 8.56 0.50", "Mo 3.40 10.98 0.66", "Mo 3.43 1.73 0.79", "Mo 2.20 4.14 0.89", "Mo 0.76 6.63 1.54", "Mo -0.58 8.94 1.73", "Mo 5.86 11.32 1.79", "Mo 5.88 2.00 1.86", "Mo 4.60 4.39 1.98", "Mo 3.34 6.79 2.16", "Mo 2.12 9.18 2.38", "Mo 0.79 11.64 2.70", "Mo 0.79 2.32 2.78", "Mo 7.20 4.70 2.91", "Mo 5.85 7.07 3.09", "Mo 4.57 9.48 3.24", "Mo 4.60 0.19 3.40", "Mo 3.33 2.60 3.54", "Mo 2.06 4.97 3.75", "Mo 0.77 7.37 3.99", "Mo -0.53 9.77 4.19", "Mo 7.18 0.46 4.32", "Mo 5.89 2.85 4.45", "Mo 4.61 5.25 4.61", "Mo 3.33 7.65 4.82", "Mo 2.06 10.05 5.01", "Mo 2.05 0.75 5.19", "Mo 0.76 3.15 5.32", "Mo -0.54 5.54 5.50", "Mo 5.89 7.94 5.69", "Mo 4.60 10.34 5.84", "Mo 4.61 1.04 6.01", "Mo 3.33 3.43 6.19", "Mo 2.05 5.82 6.38", "Mo 0.78 8.22 6.57", "Mo -0.51 10.63 6.73", "Mo 7.19 1.31 6.88", "Mo 5.88 3.72 7.04", "Mo 4.60 6.12 7.23", "Mo 3.32 8.50 7.43", "Mo 2.05 10.91 7.62", "Mo 2.05 1.61 7.78", "Mo 0.77 4.01 7.92", "Mo -0.52 6.40 8.07", "Mo 5.90 8.79 8.25", "Mo 4.60 11.19 8.39", "Mo 4.58 1.90 8.63", "Mo 3.32 4.29 8.84", "Mo 2.07 6.68 9.04", "Mo 0.80 9.10 9.17", "Mo -0.50 11.49 9.29", "Mo 7.17 2.19 9.41", "Mo 5.87 4.56 9.55", "Mo 4.54 7.02 9.88", "Mo 3.30 9.36 10.13", "Mo 3.32 0.05 10.28", "Mo 2.03 2.45 10.43", "Mo 0.77 4.85 10.52", "Mo -0.48 7.24 10.59", "Mo 5.90 9.57 10.71", "Mo 5.89 0.26 10.79", "Mo 4.43 2.82 11.37", "Mo 3.22 5.18 11.61", "Mo 1.99 7.57 11.76", "Mo 0.70 9.95 11.78", "Mo 0.66 0.61 11.80", "Mo 5.82 5.52 11.86", "Mo 7.08 3.04 11.87", "Mo 5.65 0.99 13.06", "Mo 5.65 10.28 13.07", "Mo -0.79 7.88 13.11", "Mo 0.57 5.53 13.17", "Mo 1.85 3.16 13.19", "Mo 3.04 0.74 13.35", "Mo 3.01 9.99 13.48", "Mo 4.24 7.58 13.58", "Mo 5.67 5.09 14.22", "Mo 7.01 2.78 14.42", "Mo 0.57 0.40 14.48", "Mo 0.55 9.72 14.55", "Mo 1.83 7.33 14.66", "Mo 3.09 4.93 14.84", "Mo 4.31 2.54 15.06", "Mo 5.64 0.08 15.38", "Mo 5.64 9.40 15.47", "Mo -0.77 7.02 15.60", "Mo 0.58 4.64 15.78", "Mo 1.86 2.23 15.93", "Mo 1.83 11.53 16.08", "Mo 3.10 9.12 16.22", "Mo 4.37 6.75 16.44", "Mo 5.66 4.35 16.68", "Mo 6.96 1.95 16.87", "Mo -0.75 11.26 17.01", "Mo 0.54 8.87 17.14", "Mo 1.82 6.47 17.30", "Mo 3.11 4.07 17.50", "Mo 4.38 1.67 17.70", "Mo 4.38 10.97 17.87", "Mo 5.67 8.56 18.01", "Mo 6.97 6.18 18.19", "Mo 0.54 3.78 18.37", "Mo 1.83 1.38 18.53", "Mo 1.82 10.68 18.69", "Mo 3.10 8.29 18.88", "Mo 4.38 5.90 19.07", "Mo 5.65 3.50 19.26", "Mo 6.95 1.09 19.41", "Mo -0.76 10.40 19.56", "Mo 0.55 8.00 19.73", "Mo 1.83 5.60 19.91", "Mo 3.11 3.22 20.11", "Mo 4.38 0.81 20.31", "Mo 4.38 10.11 20.46", "Mo 5.66 7.71 20.61", "Mo 6.95 5.32 20.76", "Mo 0.53 2.93 20.93", "Mo 1.83 0.53 21.07", "Mo 1.85 9.82 21.32", "Mo 3.12 7.43 21.53", "Mo 4.36 5.04 21.72", "Mo 5.63 2.62 21.86", "Mo 6.93 0.23 21.97", "Mo -0.74 9.53 22.10", "Mo 0.56 7.16 22.24", "Mo 1.90 4.70 22.56", "Mo 3.13 2.36 22.82", "Mo 3.11 11.67 22.96", "Mo 4.40 9.27 23.12", "Mo 5.66 6.87 23.21", "Mo 6.92 4.47 23.28", "Mo 0.53 2.15 23.39", "Mo 0.54 11.45 23.47", "Mo 2.01 8.90 24.06", "Mo 3.21 6.54 24.30", "Mo 4.44 4.15 24.45", "Mo 5.73 1.77 24.47", "Mo 5.77 11.11 24.49", "Mo 0.62 6.20 24.55", "Mo -0.65 8.68 24.56"]}, "notes_on_the_results": {"doubts": ["With all its atoms free, the cleaved cell's thin grains or its second boundary changed, and r²SCAN's work of separation was 4.45 J/m². So the half of it around that boundary was held, which can leave the work a few per cent high.", "On the final mesh the cleaved cell has a force of 0.3 eV/Å left, counting its held atoms."]}, "run_times": ["search for the boundary's low forms, on the learned potential NEP89 (in LAMMPS) and the learned potential PET-MAD, 2 runs: 609 to 1,328 s each on 16 vCPUs (AMD EPYC, Intel Xeon).", "r²SCAN relaxation of the bulk, in our DFT code (1 atoms): 12 s on 16 vCPUs (AMD EPYC).", "r²SCAN relaxation of one form of the boundary, with single points of it and of the perfect crystal, in our DFT code, 3 runs (144 to 146 atoms): 552 to 629 s each on 32 vCPUs (AMD EPYC).", "r²SCAN single points of the bicrystal and the perfect crystal, in our DFT code, 3 runs (144 to 146 atoms): 2,317 to 4,540 s each on 32 vCPUs (AMD EPYC, AMD EPYC 9755, Intel Xeon).", "search for the weakest cut, on the learned potential PET-MAD, 2 runs (144 atoms): 77 to 194 s each on 16 vCPUs (AMD EPYC, Intel Xeon).", "r²SCAN relaxation and single point of the cleaved cell, in our DFT code, 4 runs (144 atoms): 1,845 to 8,753 s each on 32 vCPUs (AMD EPYC, Intel Xeon).", "PBEsol relaxation of the bulk, in our DFT code (1 atoms): 13 s on 16 vCPUs (AMD EPYC).", "PBEsol single points of the bicrystal and the perfect crystal, in our DFT code (144 atoms): 2,121 s on 32 vCPUs (AMD EPYC).", "PBEsol single point of the cleaved cell, in our DFT code (144 atoms): 1,718 s on 32 vCPUs (Intel Xeon).", "RPBE relaxation of the bulk, in our DFT code (1 atoms): 13 s on 16 vCPUs (AMD EPYC).", "RPBE single points of the bicrystal and the perfect crystal, in our DFT code (144 atoms): 1,161 s on 32 vCPUs (AMD EPYC).", "RPBE single point of the cleaved cell, in our DFT code (144 atoms): 617 s on 32 vCPUs (AMD EPYC).", "search for the perfect crystal's weakest flat cut, on the learned potential PET-MAD (81 atoms): 22 s on 8 vCPUs (AMD EPYC).", "r²SCAN relaxation and single point of the cleaved cell, in our DFT code (81 atoms): 2,286 s on 16 vCPUs (Intel Xeon 6975P-C)."]}